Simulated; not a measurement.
{"formula": "Ba3Sr12Mg", "space_group": "P4/mmm", "property": "relaxed structure and formation energy", "method": {"name": "r²SCAN", "program": "dft", "known_error": "On alloys and other crystals with few anions or none in our tests, it missed measured formation enthalpies by 0.05 eV per atom and volumes by 1.5% on average. Its competing phases and elements may have used any of our builds. Put on one zero, their energies agreed within 0.13 meV per atom in nine of ten, but about one magnetic run in fifty ended in another state."}, "notes": ["A learned potential took the relaxation's first steps, and DFT finished it. No distortion of lower symmetry was looked for, except any that an order of spins or orbitals brings, so the crystal may be unstable against one.", "The hull is built from a list of measured and predicted phases of these elements, in the same method. Most of those were relaxed by a learned potential and then loosely by DFT, which in a few left the potential's cell as it was.", "The states at the Fermi level are averaged over about 0.1 eV.", "A label such as Ba1 counts that element's sites, in the structure's order.", "The formation energy is relative to bcc Ba, fcc Sr (ferromagnetic in r²SCAN, unlike the real metal; the moments lower that metal by about 8 meV per Sr atom) and hcp Mg.", "Our list of phases has no other structure of this formula, so none was compared."], "caution": "Some of these results are doubtful; see the notes after them.", "structure": {"cell": {"a": 6.132, "c": 23.746}, "sites": [["Ba", "1a", 0, 0, 0], ["Ba", "2g", 0, 0, 0.2641], ["Sr", "1c", 0.5, 0.5, 0], ["Sr", "1d", 0.5, 0.5, 0.5], ["Sr", "2h", 0.5, 0.5, 0.2677], ["Sr", "4i", 0, 0.5, 0.1327], ["Sr", "4i", 0, 0.5, 0.3982], ["Mg", "1b", 0, 0, 0.5]], "relaxed_in": "r²SCAN", "before_relaxation": {"source": "a calculated one from the Alexandria database", "space_group": "P4/mmm", "cell": {"a": 6.121, "c": 23.123}, "sites": [["Ba", "1a", 0, 0, 0], ["Ba", "2g", 0, 0, 0.2631], ["Sr", "1c", 0.5, 0.5, 0], ["Sr", "1d", 0.5, 0.5, 0.5], ["Sr", "2h", 0.5, 0.5, 0.2664], ["Sr", "4i", 0, 0.5, 0.132], ["Sr", "4i", 0, 0.5, 0.3961], ["Mg", "1b", 0, 0, 0.5]]}}, "values": {"formation_energy_eV_per_atom": 0.027, "energy_above_hull_meV_per_atom": 46, "cohesive_energy_eV_per_atom": 1.81, "band_gap_eV": 0.0, "states_at_fermi_level_per_eV_per_atom": 1.17, "unenhanced_sommerfeld_coefficient_mJ_per_K2_per_mol_of_atoms": 2.75, "density_g_per_cm3": 2.77, "volume_Å3_per_atom": 55.8, "magnetic_order": "ferromagnetic", "kind_of_order_is_decided_in_this_method": false, "net_moment_μB_per_formula_unit": 0.47, "dimensions_of_bonding": 3, "is_polar": false, "nearest_neighbours_Å": {"Sr–Mg": 3.9, "Sr–Sr": 3.9, "Ba–Sr": 4.34}, "neighbours": {"Ba1 and Ba2": "12 Sr at 4.34 to 4.42 Å [cuboctahedron]", "Sr1 and Sr3": "4 Ba at 4.34 Å and 8 Sr at 4.36 to 4.44 Å [cuboctahedron]", "Sr2": "8 Sr at 3.90 Å", "Sr4": "8 Sr (4 at 4.34, 2 at 4.40 and 2 at 4.44 Å) and 4 Ba (2 at 4.37 and 2 at 4.40 Å) [cuboctahedron]", "Sr5": "8 Sr (2 at 3.90, 4 at 4.34 and 2 at 4.36 Å), 2 Mg at 3.90 Å and 2 Ba at 4.42 Å", "Mg": "8 Sr at 3.90 Å"}, "lowest_mixture_of_other_formulas": [{"formula": "BaSr17", "space_group": "C2/m", "share_of_atoms": 0.737, "formation_energy_eV_per_atom": -0.006, "structure_is_by_analogy": true}, {"formula": "Ba13Sr2", "space_group": "P-1", "share_of_atoms": 0.169, "formation_energy_eV_per_atom": -0.022, "structure_is_from": "Alexandria"}, {"formula": "SrMg2", "space_group": "P6_3/mmc", "share_of_atoms": 0.094, "formation_energy_eV_per_atom": -0.111, "structure_is_from": "the Materials Project"}], "energy_above_that_mixture_meV_per_atom": 46}, "notes_on_the_results": {"notes": ["The relaxed crystal is itself among the listed phases, one from Alexandria.", "The magnetic order is undecided, since no order with opposed spins was tried. DFT often gives a metal weak moments that the real one lacks, so this one's may not be real."]}, "run_times": {"relaxation_and_ground_state": ["The learned potential PET-MAD, first guess at the structure, which DFT may not use (16 atoms): 13 s on 4 vCPUs (AMD EPYC).", "r²SCAN single point, 4 runs (16 atoms): from 18 s (32 k-points, light settings) to 1.7 min (16 k-points, spin-polarised) on 4 vCPUs (AMD EPYC), summing to 4.8 min.", "r²SCAN relaxation, 4 runs (16 atoms): from 32 s (128 k-points, 6 steps) to 2.8 min (50 k-points, spin-polarised, 10 steps) on 16 vCPUs (AMD EPYC), summing to 5.5 min.", "r²SCAN single point with band energies (16 atoms, 128 k-points, bands at 40 k-points, spin-polarised): 98 s on 16 vCPUs (AMD EPYC).", "Together these used 2.2 vCPU-hours."]}}